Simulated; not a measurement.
{"formula": "La5CoRe3O16", "space_group": "P-1", "property": "electric field gradients and quadrupole couplings", "method": {"name": "r²SCAN+U (U = 2.3 eV on Co)", "program": "dft", "known_error": "In our tests on 74 crystals, none a known magnet or with a U, 83 quadrupole couplings lay typically 10% from the measured ones, but small ones can be far off, and in four salts with nearly degenerate d orbitals Fe's Mössbauer splittings were mostly 1.6 to 3 times too large."}, "notes": ["The gradients are for atoms at rest. Vzz is the tensor's principal value of largest size. A coupling is the size of eQVzz/h, for the isotope's tabulated quadrupole moment Q (Stone, IAEA, INDC(NDS)-0833, 2021). A site's number counts its element's sites in the structure's order. The gradients are calculated with harder PAW data than usual, which can change the gradients at elements other than Re by about a tenth.", "Spin–orbit coupling is left out, which can move the gradients at and beside Re. In our tests it moved some heavy elements' by next to nothing, and Bi's in Bi₂Se₃ by over half.", "The gradients are those of the magnetic state, whose order, uneven filling of the orbitals or slight distortion can give a site a gradient or an asymmetry that the structure's symmetry forbids. Where it makes a site's atoms differ, the largest is given. An NQR line leaves out the hyperfine field of that order, which would split it.", "The remaining notes are on the crystal's structure and ground state.", "The magnetic orders were compared without spin–orbit coupling, which is strong on Re, and can change which is lowest.", "r²SCAN+U can choose the wrong magnetic order, or give one to a crystal that really has none."], "caution": "Some of these results are doubtful; see the notes after them.", "values": {"sites": {"La1": {"Vzz_1e21_V_per_m2": 13.2, "asymmetry": 0.81, "isotope": "139La", "quadrupole_coupling_size_MHz": 66.0, "highest_NQR_line_MHz": 13.2}, "La2": {"Vzz_1e21_V_per_m2": -16.9, "asymmetry": 0.06, "isotope": "139La", "quadrupole_coupling_size_MHz": 84.1, "highest_NQR_line_MHz": 18.0}, "La3": {"Vzz_1e21_V_per_m2": -10.3, "asymmetry": 0.87, "isotope": "139La", "quadrupole_coupling_size_MHz": 51.1, "highest_NQR_line_MHz": 10.1}, "Co": {"Vzz_1e21_V_per_m2": -9.65, "asymmetry": 0.82, "isotope": "59Co", "quadrupole_coupling_size_MHz": 98.0, "highest_NQR_line_MHz": 19.5}, "Re1": {"Vzz_1e21_V_per_m2": 16.8, "asymmetry": 0.47, "Vzz_axis": "towards a neighbouring O", "isotope": "187Re", "quadrupole_coupling_size_MHz": 786, "highest_NQR_line_MHz": 227}, "Re2": {"Vzz_1e21_V_per_m2": 30.2, "asymmetry": 0.28, "Vzz_axis": "at 81° to its shortest bond (to O)", "isotope": "187Re", "quadrupole_coupling_size_MHz": 1417, "highest_NQR_line_MHz": 419}, "O1": {"Vzz_1e21_V_per_m2": -2.57, "asymmetry": 0.45, "isotope": "17O", "quadrupole_coupling_size_MHz": 1.59, "highest_NQR_line_MHz": 0.461}, "O2": {"Vzz_1e21_V_per_m2": 3.85, "asymmetry": 0.76, "isotope": "17O", "quadrupole_coupling_size_MHz": 2.38, "highest_NQR_line_MHz": 0.656}, "O3": {"Vzz_1e21_V_per_m2": 4.6, "asymmetry": 0.96, "isotope": "17O", "quadrupole_coupling_size_MHz": 2.85, "highest_NQR_line_MHz": 0.758}, "O4": {"Vzz_1e21_V_per_m2": 4.2, "asymmetry": 0.96, "isotope": "17O", "quadrupole_coupling_size_MHz": 2.6, "highest_NQR_line_MHz": 0.692}, "O5": {"Vzz_1e21_V_per_m2": 5.4, "asymmetry": 0.13, "isotope": "17O", "quadrupole_coupling_size_MHz": 3.34, "highest_NQR_line_MHz": 1.0}, "O6": {"Vzz_1e21_V_per_m2": -4.29, "asymmetry": 0.96, "isotope": "17O", "quadrupole_coupling_size_MHz": 2.65, "highest_NQR_line_MHz": 0.706}, "O7": {"Vzz_1e21_V_per_m2": -5.86, "asymmetry": 0.18, "isotope": "17O", "quadrupole_coupling_size_MHz": 3.63, "highest_NQR_line_MHz": 1.08}, "O8": {"Vzz_1e21_V_per_m2": 6.49, "asymmetry": 0.24, "isotope": "17O", "quadrupole_coupling_size_MHz": 4.02, "highest_NQR_line_MHz": 1.19}}}, "structure": {"cell": {"a": 5.644, "b": 5.649, "c": 10.184, "alpha": 93.53, "beta": 93.4, "gamma": 90.55}, "sites": [["La", "1a", 0, 0, 0], ["La", "2i", 0.0322, 0.5048, 0.7039], ["La", "2i", 0.4873, 0.9727, 0.3029], ["Co", "1h", 0.5, 0.5, 0.5], ["Re", "1b", 0, 0, 0.5], ["Re", "2i", 0.4448, 0.4436, 0.1046], ["O", "2i", 0.0708, 0.073, 0.6849], ["O", "2i", 0.1805, 0.2853, 0.4659], ["O", "2i", 0.2265, 0.2213, 0.1747], ["O", "2i", 0.229, 0.6956, 0.1341], ["O", "2i", 0.3018, 0.8084, 0.4973], ["O", "2i", 0.2968, 0.7648, 0.8659], ["O", "2i", 0.3104, 0.3055, 0.935], ["O", "2i", 0.4546, 0.4561, 0.7]], "relaxed_in": "r²SCAN+U (U = 2.3 eV on Co)", "starting_structure": "a measured one from the Crystallography Open Database"}, "ground_state": {"method": "r²SCAN+U", "program": "dft", "energy_above_hull_meV_per_atom": 12, "magnetic_order": "ferrimagnetic", "kind_of_order_is_decided_in_this_method": false}, "notes_on_the_results": {"notes": ["By Löwdin's projections, Re1's d orbitals hold 4.83 electrons, and dxy + dx²−y² − (dxz + dyz)/2 − dz² is +0.25, with z along the axis of Vzz; Re2's d orbitals hold 4.87 electrons, and dxy + dx²−y² − (dxz + dyz)/2 − dz² is +0.31, with z along the axis of Vzz. These counts move charge from anions to cations, so they compare only between sites with like neighbours, and to about 0.03 electron. A positive imbalance makes Vzz more positive, but uneven p orbitals, which aren't counted, often outweigh it.", "Where the asymmetry is near 1, Vzz's sign and axis say little.", "The remaining notes are on the crystal's structure and ground state.", "The magnetic order is undecided, since the lowest states are too close to rank with confidence.", "The gap depends on the order: in r²SCAN+U and on the same k-points, another state, with opposed spins and no net moment, has a gap that is 0.06 eV wider.", "The electrons with a U may settle in several states, and this is the lowest that a search found in this cell.", "The crystal has moments on Re, which has no U, and in our tests on such compounds the gap in r²SCAN+U was typically a third of HSE06's."]}, "run_times": {"this_property": ["r²SCAN+U single point with electric field gradients (25 atoms, 128 k-points, spin-polarised, 800 eV cutoff): 3.0 min on 16 vCPUs (AMD EPYC).", "r²SCAN+U single point (25 atoms, 128 k-points, spin-polarised): 1.9 min on 16 vCPUs (AMD EPYC).", "Together these used 79 vCPU-minutes."]}}